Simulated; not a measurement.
{"formula": "Ag2Pd(NO2)4", "space_group": "P2_1/c", "property": "surface energy and band edges", "of": {"face": "(0 0 1)", "termination": "O (out of AgN2O), with O at 0.74 Å, AgN2 (out of AgN2O) at 1.07 Å and 3 O at 1.27 Å beneath it as cut"}, "method": {"name": "r²SCAN on a slab, with HSE06 for the band edges that are marked so", "program": "dft", "known_error": "In our tests on ten faces, ionisation energies were on average 0.4 eV off in HSE06 and 0.8 in r²SCAN, and up to 1.1 and 1.7 too low (MgO), and seven faces' affinities 0.3 and 0.4 eV off on average, and up to 0.9 and 1.2; the surface energy is untested."}, "notes": ["The cut isn't flat, but goes round some atoms.", "The cut breaks 3.6 Ag–O (2.34 to 2.68 Å) bonds per nm², besides 3.6 Ag–O (2.70 to 2.94 Å) contacts, for the two new faces together.", "The slab is bare and stoichiometric. A learned potential (PET-OMat) chose its cut and starting positions, from which r²SCAN relaxed it, with its middle held. A reconstruction may have been missed.", "The remaining notes are on the crystal's structure and ground state.", "r²SCAN puts Cu's and Ag's filled d levels too high, so such a compound's gap is typically 0.8 to 1.5 eV too narrow, and can close."], "caution": "Some of these results are doubtful; see the notes after them.", "structure": {"cell": {"a": 7.581, "b": 14.818, "c": 8.542, "beta": 124.35}, "sites": [["Ag", "4e", 0.1437, 0.1593, 0.0726], ["Ag", "4e", 0.2767, 0.5814, 0.2688], ["Pd", "4e", 0.2956, 0.6304, 0.8388], ["N", "4e", 0.0682, 0.5351, 0.772], ["N", "4e", 0.1404, 0.7177, 0.908], ["N", "4e", 0.4453, 0.5454, 0.7597], ["N", "4e", 0.4678, 0.2211, 0.5811], ["O", "4e", 0.0351, 0.6869, 0.9649], ["O", "4e", 0.0914, 0.0182, 0.3916], ["O", "4e", 0.1016, 0.0326, 0.8902], ["O", "4e", 0.1397, 0.6993, 0.3864], ["O", "4e", 0.2945, 0.2127, 0.4297], ["O", "4e", 0.4552, 0.0367, 0.2944], ["O", "4e", 0.4677, 0.0749, 0.8151], ["O", "4e", 0.5045, 0.717, 0.3084]], "relaxed_in": "r²SCAN", "starting_structure": "a calculated one from the Materials Project", "slab": {"atoms": 180, "thickness_A": 21.2, "surface_cell": {"a": 7.58, "b": 14.82, "gamma": 90.0}}}, "values": {"surface_energy_J_per_m2": 0.12, "ionisation_energy_eV": 6.61, "electron_affinity_eV": 4.44, "ionisation_energy_hse06_eV": 7.49, "electron_affinity_hse06_eV": 3.95, "gap_at_face_eV": 2.17, "tensile_surface_stress_averaged_over_directions_N_per_m": 0.2, "outer_atoms_move_out_from_slab_middle_A": {"O": -0.01}}, "ground_state": {"method": "r²SCAN", "program": "dft", "energy_above_hull_meV_per_atom": 71, "magnetic_order": "none"}, "notes_on_the_results": {"notes": ["The face is weakly bound and r²SCAN lacks long-range dispersion forces, so its surface energy may be too low."]}, "run_times": {"this_property": ["The learned potential PET-OMat, first guess at the structure, which DFT may not use (60 atoms): 17 s on 4 vCPUs (AMD EPYC).", "The learned potential PET-OMat, screening and relaxations of candidate slabs, 4 runs: from 3.8 min (at most 128 atoms, 1 face) to 26 min (at most 200 atoms, 7 faces) on 16 vCPUs, summing to 46 min.", "r²SCAN relaxation in a fixed cell, 7 runs (cell with vacuum): from 49 s (60 atoms, 9 k-points, 9 steps) to 3.5 min (120 atoms, 3 k-points, 17 steps) on 16 vCPUs, summing to 14 min.", "r²SCAN single point, 12 runs: from 9 s (60 atoms, 24 k-points) to 1.7 min (180 atoms, 6 k-points, cell with vacuum) on 16 vCPUs, summing to 6.2 min.", "r²SCAN single point with band energies, 5 runs: from 10 s (60 atoms, 12 k-points, bands at 1 k-point) to 14 min (180 atoms, 6 k-points, bands at 17 k-points, cell with vacuum) on 16 vCPUs, summing to 24 min.", "HSE06 single point with band energies (60 atoms, 12 k-points, bands at 4 k-points): 50 s on 32 vCPUs (Intel Xeon).", "HSE06 single point, 2 runs (cell with vacuum): 40 s (60 atoms, 4 k-points) and 89 s (120 atoms, 2 k-points) on 16 vCPUs (AMD EPYC).", "Together these used 25 vCPU-hours.", "These runs were for 4 cuts of its faces together."]}}